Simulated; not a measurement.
{"stack_from_the_bottom_up": "RuAl(110) | Si-terminated CoSi2(111)", "subject": "The electrical resistance and the adhesion of a clean, sharp join of two conductors, as at the floor of a via in a chip's wiring.", "series": ["Sharp joins with RuAl(110) (what changes is the other conductor, and with it the match of the lattices)", "Sharp joins with Si-terminated CoSi2(111) (what changes is the other conductor, and with it the match of the lattices)"], "method": {"structure": "Plane-wave PAW r²SCAN in our DFT code, at 0 K, with a smooth cutoff centred on 510 eV and no spin–orbit coupling. The slab has 176 atoms and 99 Å², with vacuum beyond it and a dipole correction. Its crystals share one plane lattice, at which each bulk was relaxed along the normal. Each lead's outer planes keep that bulk's spacing, and the upper ones move as one block. The rest was relaxed with 8 k-points in the plane and 0.2 eV of Gaussian smearing, without spin.", "search": "The learned potentials PET-MAD-XS and PET-MAD proposed forms, in 360 relaxations and short anneals. Those varied each crystal's translation and twin, and the number of each lead's atoms at its face (by whole formula units), which come from or go to its bulk. 2 of 2 independent searches ended within 0.01 J/m² of PET-MAD's lowest. r²SCAN relaxed 4 forms, and the lowest that kept both leads' crystals whole is given. The faces, their terminations and orientation, and the repeat were chosen, and not searched. The interfaces were kept sharp, so mixing and reaction weren't tried.", "resistance": "Landauer transmission at zero bias between two semi-infinite perfect crystals, from plane-wave PAW DFT in our DFT code, in r²SCAN, PBEsol and LAK (the meta-GGA of Lebeda, Aschebrock and Kümmel), all on one structure. The junction's potential comes from a slab of 328 atoms, with about 15 Å or more of each crystal, k-points that span 38 Å or more, a Gaussian smearing of 0.1 eV and no search for lower electronic states. Each crystal's potential comes from a bulk run of its own. The plane waves fade out smoothly around 510 eV in r²SCAN, 390 eV in PBEsol and 570 eV in LAK. The conductance per area, G, is averaged over the electrons' energies at 300 K, with the atoms at rest, and is summed over 52 inequivalent k-points in r²SCAN, on a fixed mesh of 10×10. With G₁ and G₂ the perfect crystals' ballistic conductances, the specific resistance is 1/G − (1/G₁ + 1/G₂)/2, a formula that takes the arriving electrons' directions to be randomised. 1 fΩ m² is 10⁻¹⁵ Ω m².", "adhesion": "The work of adhesion parts two materials. A bare lead is left with a perfect, pure face, for which any atoms come from or go to its bulk. Each half keeps the stack's plane lattice, and was shaken and relaxed by r²SCAN, with no search for reconstructions. The energies are single points with 18 k-points and 0.15 eV of smearing, extrapolated to none, each with a search for lower electronic states, which tries other magnetic orders in r²SCAN only. PBEsol and RPBE use r²SCAN's structures, scaled evenly to their own mean volume of the two leads."}, "checks_and_errors": {"resistance": "This method missed its lab check. On sharp joins of 27 pairs of elemental metals, the main method differed from the resistances measured in cold, mostly sputtered multilayers by a factor of 1.8 on average, with 16 too high, and several off by over threefold. A magnet counted by a quarter of the sum of its two spins' resistances. Without the 4 pairs that mix most in those samples the mean factor was 1.6. Where two pairs' measurements differ by over 75%, it ordered them rightly 83% of the time. Through a layer of h-BN it was many orders of magnitude under the one measurement, whose transferred sheet may not have been in clean contact. We found no usable measurement for a conducting liner, a residue or a compound's join. As a second code, SIESTA with TBtrans repeated 88 of our smaller junctions in PBEsol, on the same structures and by the same formula. Of those, 53 had a liner or residue, and 81 were drawn at random. It gave no result on 2 more. It hadn't finished 2 more. Our DFT code's whole resistance differed from SIESTA's by a median 1.9%, and by at most 17%.", "adhesion": "Works of adhesion missed our lab check, on 12 similar pairs, nearly all with Cu. Clean cells at 0 K differed from the measurements, most of which were made hot, by 99% of their size on average (10 too high).", "our_tests_of_these_stacks": "In 12 stacks, longer leads with refined k-points moved the resistance by under 4%, but by 9% through graphene. In eight, denser k-points moved the work by under 1%. Relaxing 4 Å more of each lead moved the work by up to 3%, and the resistance by up to 4% in six joins and by 5, 9 and 21% through three crystalline films. In 12 joins drawn at random, a search of twice the effort from another seed found a form over 0.01 J/m² lower once, by 0.02 J/m². Another orientation can change both values far more. ", "limits": "A real join is often rough, mixed or contaminated. A small repeat has no widely spaced misfit dislocations, and fixes the crystals' orientation and strain."}, "layers_in_r²SCAN": {"lower RuAl": {"crystal": "CsCl type", "surface_cells": 8, "principal_strains_in_the_plane_percent": [0.7, -2.0], "strain_along_the_normal_percent": 0.5}, "upper CoSi2": {"crystal": "fluorite", "surface_cells": 8, "principal_strains_in_the_plane_percent": [2.1, -0.7], "strain_along_the_normal_percent": -0.5, "least_angle_between_its_closest_rows_and_those_of_the_crystal_below_deg": 9}, "atoms_added_to_the_lower_and_the_upper_lead's_perfect_face": [0, 0]}, "resistance": {"by_method": {"r²SCAN": {"specific_resistance_fOhm_m2": 1.78, "conductance_per_fOhm_m2": 0.3619, "perfect_crystal's_ballistic_conductance_per_fOhm_m2": {"lower RuAl": 1.37, "upper CoSi2": 0.814}, "percent_of_channels_reflected": {"lower RuAl": 73.6, "upper CoSi2": 55.5}, "percent_that_must_reflect_for_want_of_a_channel_at_the_same_wavevector_of_this_cell": {"lower RuAl": 41.0, "upper CoSi2": 0.0}, "change_in_the_resistance_on_every_other_k_point_percent": -0.2}, "PBEsol": {"specific_resistance_fOhm_m2": 1.7, "conductance_per_fOhm_m2": 0.3744, "perfect_crystal's_ballistic_conductance_per_fOhm_m2": {"lower RuAl": 1.37, "upper CoSi2": 0.825}, "percent_of_channels_reflected": {"lower RuAl": 72.7, "upper CoSi2": 54.6}, "percent_that_must_reflect_for_want_of_a_channel_at_the_same_wavevector_of_this_cell": {"lower RuAl": 40.0, "upper CoSi2": 0.0}, "change_in_the_resistance_on_every_other_k_point_percent": 0.7}, "LAK": {"specific_resistance_fOhm_m2": 1.89, "conductance_per_fOhm_m2": 0.3483, "perfect_crystal's_ballistic_conductance_per_fOhm_m2": {"lower RuAl": 1.37, "upper CoSi2": 0.807}, "percent_of_channels_reflected": {"lower RuAl": 74.5, "upper CoSi2": 56.8}, "percent_that_must_reflect_for_want_of_a_channel_at_the_same_wavevector_of_this_cell": {"lower RuAl": 41.0, "upper CoSi2": 0.0}, "change_in_the_resistance_on_every_other_k_point_percent": -0.4}}, "range_across_methods_as_percent_of_their_mean": 10.3, "what_it_adds_to_a_via_of_10_by_10_nm_in_r²SCAN_ohm": 17.8, "specific_resistance_if_the_join_scattered_every_electron_at_random_from_r²SCAN's_leads_fOhm_m2": 0.979}, "adhesion": {"lower RuAl | upper CoSi2": {"work_of_adhesion_J_m2": {"r²SCAN": 3.32, "PBEsol": 3.49, "RPBE": 2.72}, "work_functions_of_the_parted_faces_in_r²SCAN_eV": {"lower half": 4.8, "upper half": 5.15}}}, "other_low_forms": [{"r²SCAN_energy_over_the_given_form_J_m2": 0.002, "r²SCAN_specific_resistance_fOhm_m2": 1.82}], "with_copper_for_comparison": {"Cu(111) | RuAl(110)": {"specific_resistance_fOhm_m2": {"r²SCAN": 1.05, "PBEsol": 1.0, "LDA": 0.997}, "work_of_adhesion_J_m2": {"r²SCAN": 3.15, "PBEsol": 3.33, "RPBE": 2.43}, "notes": ["r²SCAN's resistance is with spin, and with moments of up to 0.3 μB at or near the join. Without spin the same structure has 1.02 fΩ m² (4% less). PBEsol and LDA lost those moments, which may be an artefact of r²SCAN, so the value without spin is the one to compare across methods."]}, "Cu(111) | Si-terminated CoSi2(111)": {"specific_resistance_fOhm_m2": {"r²SCAN": 1.72, "PBEsol": 1.65, "LAK": 1.78}, "work_of_adhesion_J_m2": {"r²SCAN": 2.65, "PBEsol": 2.8, "RPBE": 1.95}}}, "bonds_and_charges_in_r²SCAN": {"lower RuAl | upper CoSi2": {"spacing_of_the_two_first_layers_A": 2.01, "their_ranges_of_heights_A": [0.94, 0.18], "pairs_of_the_two_materials": {"Al-Si": {"shortest_A": 2.43, "within_2.78_A": {"per_nm2": 7.1, "mean_A": 2.58}}, "Al-Co": {"shortest_A": 2.7, "within_3.01_A": {"per_nm2": 4.0, "mean_A": 2.8}}, "Ru-Si": {"shortest_A": 2.24, "within_3.07_A": {"per_nm2": 14.1, "mean_A": 2.51}}, "Ru-Co": {"shortest_A": 2.69, "within_3.3_A": {"per_nm2": 13.1, "mean_A": 2.95}}}, "atoms_at_the_interface": {"lower RuAl": {"Al": {"atoms": 8, "mean_bader_charge_e": 2.04, "mean_hirshfeld_moment_muB": 0.0}, "Ru": {"atoms": 8, "mean_bader_charge_e": -1.75, "mean_hirshfeld_moment_muB": 0.0}}, "upper CoSi2": {"Si": {"atoms": 8, "mean_bader_charge_e": 0.33, "mean_hirshfeld_moment_muB": 0.0}}}}, "the leads' deeper relaxed planes": {"lower RuAl": {"Al": {"atoms": 16, "mean_bader_charge_e": 2.13, "mean_hirshfeld_moment_muB": 0.0}, "Ru": {"atoms": 16, "mean_bader_charge_e": -2.23, "mean_hirshfeld_moment_muB": -0.02}}, "upper CoSi2": {"Si": {"atoms": 24, "mean_bader_charge_e": 0.56, "mean_hirshfeld_moment_muB": 0.0}, "Co": {"atoms": 8, "mean_bader_charge_e": -1.13, "mean_hirshfeld_moment_muB": 0.0}}}, "net_bader_charge_e_per_nm2": {"lower RuAl": 0.4, "upper CoSi2": -0.4}}, "notes": ["r²SCAN found moments of up to 0.3 μB in the stack and 0.4 μB in the lower half, counting the slab's far faces. The other methods' single points lost them, so those moments may be an artefact of r²SCAN."], "structure": {"about": "The relaxed slab. Its first 32 atoms and its next 48 are perfect crystal, which the lower and the upper lead continue.", "cell_A": [[9.919, 0.0, 0.0], [-1.6097, 10.0091, 0.0], [0.0, 0.0, 35.0]], "atoms_A": [["Al", 6.836, 3.753, 8.62], ["Al", -1.207, 7.507, 8.62], ["Al", 2.279, 1.251, 8.62], ["Al", 4.155, 5.005, 8.62], ["Al", 6.031, 8.758, 8.62], ["Al", -0.402, 2.502, 8.62], ["Al", 1.474, 6.256, 8.62], ["Al", 4.96, 0.0, 8.62], ["Ru", 4.557, 2.502, 8.62], ["Ru", 6.433, 6.256, 8.62], ["Ru", 0.0, 0.0, 8.62], ["Ru", 1.876, 3.753, 8.62], ["Ru", 3.752, 7.507, 8.62], ["Ru", 7.238, 1.251, 8.62], ["Ru", -0.805, 5.005, 8.62], ["Ru", 1.071, 8.758, 8.62], ["Al", 5.898, 1.877, 6.5], ["Al", 7.774, 5.63, 6.5], ["Al", -0.269, 9.384, 6.5], ["Al", 3.217, 3.128, 6.5], ["Al", 5.093, 6.881, 6.5], ["Al", 8.579, 0.626, 6.5], ["Al", 0.536, 4.379, 6.5], ["Al", 2.412, 8.132, 6.5], ["Ru", 3.619, 0.626, 6.5], ["Ru", 5.495, 4.379, 6.5], ["Ru", 7.371, 8.132, 6.5], ["Ru", 0.938, 1.877, 6.5], ["Ru", 2.814, 5.63, 6.5], ["Ru", 4.69, 9.384, 6.5], ["Ru", 8.176, 3.128, 6.5], ["Ru", 0.133, 6.881, 6.5], ["Si", 4.739, 1.953, 22.998], ["Si", 1.221, 0.702, 22.998], ["Si", 6.012, 9.46, 22.998], ["Si", 2.493, 8.209, 22.998], ["Si", -1.025, 6.958, 22.998], ["Si", 5.376, 5.706, 22.998], ["Si", 1.857, 4.455, 22.998], ["Si", 8.258, 3.204, 22.998], ["Co", 3.873, 9.897, 23.751], ["Co", 0.355, 8.646, 23.751], ["Co", 6.755, 7.395, 23.751], ["Co", 3.237, 6.143, 23.751], ["Co", -0.281, 4.892, 23.751], ["Co", 6.119, 3.641, 23.751], ["Co", 2.601, 2.39, 23.751], ["Co", 9.001, 1.139, 23.751], ["Si", 3.344, 0.325, 24.505], ["Si", 8.135, 9.083, 24.505], ["Si", 4.617, 7.832, 24.505], ["Si", 1.099, 6.581, 24.505], ["Si", 7.499, 5.329, 24.505], ["Si", 3.981, 4.078, 24.505], ["Si", 0.462, 2.827, 24.505], ["Si", 6.863, 1.576, 24.505], ["Si", 6.117, 3.649, 26.052], ["Si", 2.599, 2.398, 26.052], ["Si", 9.0, 1.147, 26.052], ["Si", 3.871, 9.905, 26.052], ["Si", 0.353, 8.654, 26.052], ["Si", 6.754, 7.403, 26.052], ["Si", 3.235, 6.152, 26.052], ["Si", -0.283, 4.9, 26.052], ["Co", 6.861, 1.584, 26.806], ["Co", 3.343, 0.333, 26.806], ["Co", 8.134, 9.091, 26.806], ["Co", 4.615, 7.84, 26.806], ["Co", 1.097, 6.589, 26.806], ["Co", 7.497, 5.337, 26.806], ["Co", 3.979, 4.086, 26.806], ["Co", 0.46, 2.835, 26.806], ["Si", 4.723, 2.021, 27.559], ["Si", 1.204, 0.77, 27.559], ["Si", 5.995, 9.528, 27.559], ["Si", 2.477, 8.277, 27.559], ["Si", -1.042, 7.026, 27.559], ["Si", 5.359, 5.775, 27.559], ["Si", 1.84, 4.523, 27.559], ["Si", 8.241, 3.272, 27.559], ["Al", -0.331, 9.412, 14.769], ["Al", 3.289, 3.139, 14.816], ["Al", 5.074, 6.93, 14.941], ["Al", 8.519, 0.639, 14.693], ["Al", 0.64, 4.333, 14.782], ["Al", 2.443, 8.106, 14.868], ["Al", 5.89, 1.857, 14.916], ["Al", 7.786, 5.704, 14.975], ["Ru", 7.38, 8.186, 14.961], ["Ru", 0.855, 1.87, 15.094], ["Ru", 2.861, 5.597, 15.012], ["Ru", 4.725, 9.404, 15.063], ["Ru", 8.276, 3.221, 15.635], ["Ru", 0.217, 6.878, 15.113], ["Ru", 3.53, 0.572, 15.169], ["Ru", 5.52, 4.387, 15.034], ["Al", -1.183, 7.503, 12.883], ["Al", 2.29, 1.242, 12.893], ["Al", 4.172, 5.005, 12.832], ["Al", 6.024, 8.757, 12.821], ["Al", -0.411, 2.522, 12.882], ["Al", 1.461, 6.252, 12.867], ["Al", 4.946, -0.01, 12.915], ["Al", 6.842, 3.777, 12.902], ["Ru", 6.447, 6.26, 12.885], ["Ru", 0.0, 0.033, 12.755], ["Ru", 1.89, 3.723, 12.788], ["Ru", 3.755, 7.504, 12.844], ["Ru", 7.203, 1.28, 12.803], ["Ru", 9.095, 4.998, 12.896], ["Ru", 1.077, 8.756, 12.819], ["Ru", 4.58, 2.485, 12.844], ["Al", 7.77, 5.627, 10.741], ["Al", -0.254, 9.379, 10.696], ["Al", 3.242, 3.124, 10.708], ["Al", 5.1, 6.884, 10.734], ["Al", 8.565, 0.628, 10.689], ["Al", 0.516, 4.387, 10.725], ["Al", 2.418, 8.127, 10.716], ["Al", 5.884, 1.885, 10.694], ["Ru", 5.505, 4.382, 10.733], ["Ru", 7.381, 8.129, 10.73], ["Ru", 0.946, 1.884, 10.727], ["Ru", 2.812, 5.625, 10.731], ["Ru", 4.679, 9.391, 10.745], ["Ru", 8.175, 3.127, 10.753], ["Ru", 0.127, 6.876, 10.742], ["Ru", 3.618, 0.625, 10.746], ["Si", 0.467, 8.49, 16.973], ["Si", 6.813, 7.34, 17.037], ["Si", 3.398, 6.189, 17.1], ["Si", -0.364, 4.988, 16.939], ["Si", 6.106, 3.463, 17.033], ["Si", 2.53, 2.121, 16.921], ["Si", 9.175, 1.054, 16.997], ["Si", 3.64, 9.892, 16.976], ["Co", 1.201, 6.44, 17.581], ["Co", 7.427, 5.167, 17.598], ["Co", 3.903, 3.982, 17.444], ["Co", 0.41, 2.863, 17.549], ["Co", 6.945, 1.413, 17.445], ["Co", 3.27, 0.215, 17.833], ["Co", 8.25, 8.996, 17.675], ["Co", 4.687, 7.878, 17.648], ["Si", -1.013, 6.899, 18.425], ["Si", 5.367, 5.707, 18.407], ["Si", 1.857, 4.406, 18.432], ["Si", 8.236, 3.148, 18.409], ["Si", 4.711, 1.92, 18.399], ["Si", 1.183, 0.73, 18.504], ["Si", 6.092, 9.46, 18.431], ["Si", 2.511, 8.18, 18.474], ["Si", 3.351, 0.243, 20.055], ["Si", 8.17, 8.999, 19.97], ["Si", 4.643, 7.778, 19.953], ["Si", 1.134, 6.482, 19.92], ["Si", 7.502, 5.243, 19.932], ["Si", 3.991, 4.001, 19.865], ["Si", 0.467, 2.769, 19.913], ["Si", 6.883, 1.477, 19.867], ["Co", 2.5, 8.17, 20.727], ["Co", -1.014, 6.906, 20.681], ["Co", 5.362, 5.688, 20.668], ["Co", 1.875, 4.415, 20.689], ["Co", 8.241, 3.173, 20.673], ["Co", 4.771, 1.956, 20.66], ["Co", 1.201, 0.704, 20.736], ["Co", 6.029, 9.45, 20.695], ["Si", 0.345, 8.614, 21.458], ["Si", 6.762, 7.366, 21.445], ["Si", 3.238, 6.104, 21.449], ["Si", -0.272, 4.846, 21.44], ["Si", 6.118, 3.641, 21.447], ["Si", 2.628, 2.37, 21.448], ["Si", 8.985, 1.132, 21.455], ["Si", 3.886, 9.883, 21.448]]}, "run_times": ["r²SCAN relaxation of a bulk crystal, in our DFT code (2 atoms): 8 s on 16 vCPUs (AMD EPYC).", "r²SCAN relaxation of a bulk crystal, in our DFT code (3 atoms): 5 s on 8 vCPUs (AMD EPYC).", "r²SCAN relaxation of the bulk crystals on their common plane lattice, in our DFT code (3 atoms): 91 s on 16 vCPUs (AMD EPYC).", "search for the stack's forms with the learned potentials PET-MAD-XS and PET-MAD, 2 runs (176 atoms): 904 to 943 s each on 16 vCPUs (Intel Xeon).", "r²SCAN relaxation of the stack, in our DFT code, 4 runs (176 to 179 atoms): 327 to 799 s each on 32 vCPUs (AMD EPYC, AMD EPYC 9755, Intel Xeon).", "r²SCAN single point of a strained bulk crystal, in our DFT code (3 atoms): 78 s on 16 vCPUs (AMD EPYC).", "r²SCAN single point, in our DFT code, 2 runs (176 atoms): 1,952 to 2,678 s each on 32 vCPUs (AMD EPYC, Intel Xeon).", "r²SCAN relaxation of one of the parted halves, in our DFT code, 2 runs (80 to 96 atoms): 186 to 291 s each on 16 vCPUs (Intel Xeon).", "r²SCAN single point, in our DFT code, 2 runs (80 to 96 atoms): 893 to 6,604 s each on 16 vCPUs (AMD EPYC, Intel Xeon).", "PBEsol relaxation of a bulk crystal, in our DFT code (2 atoms): 12 s on 16 vCPUs (AMD EPYC).", "PBEsol relaxation of a bulk crystal, in our DFT code (3 atoms): 8 s on 8 vCPUs (AMD EPYC).", "PBEsol single point, in our DFT code, 2 runs (80 to 176 atoms): 20 to 31 s each on one H100.", "RPBE relaxation of a bulk crystal, in our DFT code (2 atoms): 10 s on 16 vCPUs (AMD EPYC).", "RPBE relaxation of a bulk crystal, in our DFT code (3 atoms): 11 s on 8 vCPUs (AMD EPYC).", "RPBE single point, in our DFT code, 2 runs (80 to 176 atoms): 20 to 32 s each on one H100.", "PBEsol single point, in our DFT code (96 atoms): 257 s on 16 vCPUs (AMD EPYC).", "RPBE single point, in our DFT code (96 atoms): 1,456 s on 16 vCPUs (Intel Xeon).", "r²SCAN transmission in our DFT code, 2 runs (328 atoms): 143 to 149 s each on one H100.", "PBEsol transmission in our DFT code (328 atoms): 103 s on one H100.", "LAK transmission in our DFT code (328 atoms): 177 s on one H100."]}